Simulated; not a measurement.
{"formula": "Cs2RbYF6", "space_group": "Fm-3m", "property": "surface energy and band edges", "of": {"face": "(3 3 1)", "terminations": ["2 F, with Rb at 0.38 Å and CsF at 0.96 Å beneath it as cut", "2 F, with CsF at 0.96 Å beneath it as cut"]}, "method": {"name": "r²SCAN on a slab", "program": "dft"}, "notes": ["The cut isn't flat, but goes round some atoms.", "The cut breaks 17.7 Cs–F (3.42 Å) and 6.9 Rb–F (2.66 Å) bonds per nm², for the two new faces together.", "The slab's two sides differ, so its energy and stress are their means, and any pair of numbers is in the order of the terminations.", "The slab is bare and stoichiometric. A learned potential (PET-OMat) chose its cut.", "The remaining notes are on the crystal's structure and ground state.", "A real form can lie above another if it is made at high pressure or temperature. DFT can also misrank two forms, as r²SCAN puts rutile above anatase, and hcp Co above bcc.", "The gap of a halide in r²SCAN is typically 25 to 35% too narrow, by our tests."], "caution": "Some of these results are doubtful; see the notes after them.", "values": {"mean_surface_energy_J_per_m2": null, "ionisation_energy_eV": null, "electron_affinity_eV": null}, "structure": {"cell": {"a": 9.652}, "sites": [["Cs", "8c", 0.25, 0.25, 0.25], ["Rb", "4a", 0, 0, 0], ["Y", "4b", 0.5, 0.5, 0.5], ["F", "24e", 0.2758, 0, 0]], "relaxed_in": "r²SCAN", "starting_structure": "a measured one from the Crystallography Open Database", "slab": {"atoms": 80, "thickness_A": 17.7, "surface_cell": {"a": 6.83, "b": 15.26, "gamma": 77.1}}}, "ground_state": {"method": "r²SCAN", "program": "dft", "energy_above_hull_meV_per_atom": 11, "magnetic_order": "none"}, "notes_on_the_results": {"notes": ["As cut, the slab has an electric field inside, from a polar cut or from charge that passes between its sides, and it wasn't relaxed. Another termination of this face needn't have one. Such a field tilts a slab's levels, and makes its energy depend on its thickness. So its figures are unreliable, and none is given as a value.", "The remaining notes are on the crystal's structure and ground state.", "The crystal lies 11 meV per atom above another structure of this formula, one from Alexandria in space group P-1."], "on_the_method": {"known_error": "None applies, since it gives no value."}}, "run_times": {"this_property": ["The learned potential PET-OMat, first guess at the structure, which DFT may not use (10 atoms): 11 s on 4 vCPUs (Intel Xeon).", "The learned potential PET-OMat, screening and relaxations of candidate slabs, 5 runs (at most 128 atoms): from 3.1 min to 7.2 min (both of those: 1 face) on 16 vCPUs, summing to 23 min.", "r²SCAN single point, 17 runs: from 17 s (20 atoms, 36 k-points) to 5.2 min (80 atoms, 32 k-points, cell with vacuum) on 16 vCPUs, summing to 27 min.", "r²SCAN single point, 6 runs (10 atoms): from 8 s (81 k-points) to 2.1 min (1,472 k-points) on 4 vCPUs (AMD EPYC), summing to 4.3 min.", "r²SCAN single point (10 atoms, 108 k-points): 6 s on 4 vCPUs (AMD EPYC).", "r²SCAN relaxation in a fixed cell, 8 runs (cell with vacuum): from 25 s (50 atoms, 4 k-points, 5 steps) to 97 s (80 atoms, 4 k-points, 7 steps) on 16 vCPUs, summing to 7.6 min.", "r²SCAN single point with band energies, 3 runs (cell with vacuum): from 76 s (90 atoms, 6 k-points, bands at 14 k-points) to 84 s (80 atoms, 6 k-points, bands at 14 k-points) on 16 vCPUs (AMD EPYC), summing to 4.0 min.", "r²SCAN single point with band energies (10 atoms, 3×3×3 k-mesh, bands at 1 k-point): 5 s on 4 vCPUs (AMD EPYC).", "HSE06 single point with band energies (10 atoms, 3×3×3 k-mesh, bands at 1 k-point): 7 s on 16 vCPUs (AMD EPYC).", "HSE06 single point (50 atoms, 4 k-points, cell with vacuum): 96 s on 16 vCPUs (AMD EPYC).", "Together these used 17 vCPU-hours.", "These runs were for 8 cuts of its faces together."]}}